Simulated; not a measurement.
{"formula": "TeO2", "space_group": "Fdd2", "property": "Seebeck coefficient against doping and temperature", "of": {"carriers": "holes"}, "method": {"name": "Boltzmann equation at a constant relaxation time, on r²SCAN's bands with spin–orbit coupling", "program": "The DFT code and BoltzTraP2 26.3.1", "known_error": "In our only tests with gaps over 1 eV in r²SCAN, on three oxides and TiCoSb, whose gaps reach 2.2 eV, it fell short of all 14 measured coefficients, typically by a third."}, "notes": ["BoltzTraP2 interpolated the bands from 301 k-points that symmetry leaves distinct, and misses further points near the edges by about 1 meV.", "Each mass is that of one parabolic band with as many holes and the same conductivity or Seebeck coefficient.", "The values without an axis are for grains of all orientations side by side.", "While one sign of carrier conducts, the coefficient depends on how the relaxation time changes with energy, and not on its length. The second set of values has scattering in proportion to the density of states, which in doped crystals missed measurements by more, nearly always falling short, and sometimes had the wrong sign.", "Doping only moves the Fermi level in the static crystal's bands, which is crude at 10²¹ per cm³. Phonon drag and polarons are left out, and whether the crystal can be so doped or so heated isn't calculated.", "The remaining notes are on the crystal's structure and ground state.", "The gap in r²SCAN is typically 20 to 30% too narrow, by our tests."], "caution": "Some of these results are doubtful; see the notes after them.", "structure": {"cell": {"a": 8.207, "b": 10.389, "c": 4.496}, "sites": [["Te", "8a", 0, 0, 0], ["O", "16b", 0.1015, 0.1879, 0.9641]], "relaxed_in": "r²SCAN", "starting_structure": "a calculated one from the Alexandria database"}, "values": {"net_doping_per_cm3": [1e+18, 1e+19, 1e+20, 1e+21], "seebeck_coefficient_microvolt_per_K": {"300 K": [720, 522, 326, 147], "600 K": [796, 598, 400, 205], "900 K": [831, 632, 434, 236]}, "seebeck_coefficient_with_scattering_by_density_of_states_microvolt_per_K": {"300 K": [647, 450, 259, 114], "600 K": [774, 576, 380, 201], "900 K": [825, 627, 429, 236]}, "seebeck_coefficient_by_axis_microvolt_per_K": {"a": {"300 K": [657, 459, 263, 82], "600 K": [756, 558, 362, 181], "900 K": [837, 639, 442, 258]}, "b": {"300 K": [703, 505, 308, 119], "600 K": [773, 575, 377, 184], "900 K": [822, 624, 426, 233]}, "c": {"300 K": [740, 542, 346, 165], "600 K": [808, 610, 412, 214], "900 K": [832, 634, 435, 235]}}, "conductivity_over_relaxation_time_1e18_per_ohm_m_s": {"300 K": [0.013, 0.13, 1.3, 11], "600 K": [0.011, 0.11, 1.1, 10], "900 K": [0.0098, 0.098, 0.98, 9.5]}, "conductivity_over_relaxation_time_by_axis_1e18_per_ohm_m_s": {"a": {"300 K": [0.005, 0.05, 0.47, 2.9], "600 K": [0.0027, 0.027, 0.26, 2.1], "900 K": [0.0022, 0.022, 0.22, 2.1]}, "b": {"300 K": [0.0098, 0.098, 0.96, 8.1], "600 K": [0.0069, 0.069, 0.68, 6.1], "900 K": [0.0058, 0.058, 0.58, 5.4]}, "c": {"300 K": [0.023, 0.23, 2.3, 23], "600 K": [0.023, 0.23, 2.3, 22], "900 K": [0.021, 0.21, 2.1, 21]}}, "fermi_level_below_the_valence_band_top_eV": {"300 K": [-0.15, -0.09, -0.03, 0.05], "600 K": [-0.36, -0.24, -0.12, 0.02], "900 K": [-0.58, -0.4, -0.22, -0.03]}, "conductivity_mass_in_electron_masses": {"300 K": [2.2, 2.2, 2.3, 2.5], "600 K": [2.6, 2.6, 2.6, 2.8], "900 K": [2.9, 2.9, 2.9, 3.0]}, "seebeck_mass_in_electron_masses": {"300 K": [5.8, 5.8, 5.8, 5.9], "600 K": [5.2, 5.2, 5.2, 5.0], "900 K": [4.5, 4.5, 4.5, 4.3]}, "highest_power_factor_over_relaxation_time_1e10_W_per_m_K2_s": {"300 K": 25, "600 K": 43, "900 K": 53}, "doping_at_that_power_factor_per_cm3": {"300 K": 9e+20, "600 K": 1e+21, "900 K": 1e+21}, "seebeck_coefficient_at_that_power_factor_microvolt_per_K": {"300 K": 155, "600 K": 205, "900 K": 236}, "gap_of_these_bands_eV": 3.52}, "ground_state": {"method": "r²SCAN", "program": "dft", "energy_above_hull_meV_per_atom": 15, "magnetic_order": "none"}, "notes_on_the_results": {"notes": ["The bands have a gap of 3.52 eV, against a gap of 3.56 eV without spin–orbit coupling.", "Within 0.3 eV of their top, the valence bands have maxima at a point near k = (0.28, 0.99, 0.45) (4 valleys). Here k is in the reciprocal axes of the conventional cell. Valleys with a barrier of under 15 meV between them count as one.", "The highest power factor is sought among the dopings of 10¹⁷ to 10²¹ per cm³ that give the coefficient the carriers' own sign, and leave the Fermi level within 0.5 eV of the gap. At 600 and 900 K it is still rising at one of those limits.", "The remaining notes are on the crystal's structure and ground state.", "The crystal lies 15 meV per atom above another structure of this formula, a measured one (COD 1520934) in space group P2_12_12_1.", "Another structure of this formula, a measured one (COD 1530871) in space group P4_32_12, lies 14 meV per atom below the crystal."]}, "run_times": {"this_property": ["r²SCAN+SOC single point with band energies, 2 runs (6 atoms, 5×5×5 k-mesh): 8 s (bands at 90 k-points) and 19 s (bands at 227 k-points) on 16 vCPUs (AMD EPYC).", "r²SCAN+SOC single point with band energies (6 atoms, 5×5×5 k-mesh, bands at 24 k-points): 13 s on 4 vCPUs (AMD EPYC).", "BoltzTraP2, band interpolation and Boltzmann transport (6 atoms, 14 bands, 301 irreducible k-points): 14 s on 4 vCPUs (AMD EPYC).", "BoltzTraP2, band interpolation and search for valleys (6 atoms, 14 bands, 301 irreducible k-points): 6 s on 4 vCPUs (AMD EPYC).", "Together these used 9.4 vCPU-minutes."]}}